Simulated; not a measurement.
{"formula": "CaMg7Ag5", "space_group": "Imm2", "property": "plasma frequency and Fermi velocity", "method": {"name": "r²SCAN", "program": "The DFT code and BoltzTraP2 26.3.1", "known_error": "In our tests on 28 metals, its plasma frequencies missed the measured ones by 13% in the median and were mostly too high, most of all in the magnets Fe and FeSn, at 1.7 and 2.6 times the measured."}, "notes": ["BoltzTraP2 interpolated the bands from 7480 irreducible k-points. The sums over the Fermi surface are at 300 K, without spin–orbit coupling. The plasma frequency is Drude's, unscreened. All electrons are taken to have one mean free path λ, which isn't calculated. Correlations that make electrons heavier are left out."], "structure": {"cell": {"a": 5.62, "b": 9.811, "c": 9.698}, "sites": [["Ca", "2a", 0, 0, 0], ["Mg", "2a", 0, 0, 0.3368], ["Mg", "2a", 0, 0, 0.6486], ["Mg", "2b", 0, 0.5, 0.2716], ["Mg", "4d", 0, 0.2928, 0.5021], ["Mg", "4d", 0, 0.3467, 0.986], ["Ag", "2b", 0, 0.5, 0.7143], ["Ag", "8e", 0.2486, 0.2545, 0.2471]], "relaxed_in": "r²SCAN", "starting_structure": "a calculated one from the Alexandria database"}, "values": {"plasma_frequency_eV": 5.16, "rms_fermi_velocity_1e5_m_per_s": 7.27, "resistivity_times_mean_free_path_1e-16_ohm_m2": 14.7, "lowest_plasma_frequency_eV": 4.77, "highest_plasma_frequency_eV": 5.48, "resistivity_times_mean_free_path_along_best_axis_1e-16_ohm_m2": 13.2, "resistivity_times_mean_free_path_along_worst_axis_1e-16_ohm_m2": 16.5}, "ground_state": {"method": "r²SCAN", "program": "dft", "energy_above_hull_meV_per_atom": 30, "magnetic_order": "none"}, "notes_on_the_results": {"notes": ["The plasma frequency is 5.48 eV along c, 5.20 along b and 4.77 along a, with a root mean square of 5.16. On their own k-mesh, these sums have 0.40 states per eV and atom at the Fermi level.", "The resistivity times λ is 13.2 × 10⁻¹⁶ Ω m² along c, 14.7 along b and 16.5 along a, with a harmonic mean of 14.7."]}, "run_times": {"this_property": ["r²SCAN single point with band energies, 20 runs (13 atoms, 160 k-points): from 19 s (bands at 59 k-points) to 72 s (bands at 935 k-points) on 16 vCPUs (AMD EPYC), summing to 18 min.", "BoltzTraP2, band interpolation and Boltzmann transport, 5 runs (13 atoms, 9 bands): from 10 s (59 irreducible k-points) to 55 s (2,702 irreducible k-points) on 4 vCPUs (AMD EPYC), summing to 1.8 min.", "BoltzTraP2, band interpolation and Boltzmann transport (13 atoms, 9 bands, 7,480 irreducible k-points): 3.9 min on 32 vCPUs (AMD EPYC).", "Together these used 7.1 vCPU-hours."]}}